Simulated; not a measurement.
{"series": "Ions by the loss of OH from Si(OH)3X, in the gas", "what_changes": "the ligand X", "about": "These values are gathered from the members' own records, and the series may have further members that aren't given here. A pair of members is compared in the methods that have both. The methods disagree on it if two put it in opposite orders, each by more than any stated margin, and it's otherwise too close to tell if one is within that margin. Signs are counted likewise. A percentage is null where the mean size is within the margin. Agreement between methods doesn't show that they're right.", "quantities": [{"quantity": "the threshold at 0 K of dissociative attachment, with the electron on what is lost, in eV", "methods_and_checks": ["A threshold is the least energy that an electron has to bring for the parts at rest, with no barrier or resonance calculated, and a negative one means that the step gives out energy. Single points in PySCF, in a triple-zeta basis with diffuse functions (quadruple zeta for CCSD(T)), on ωB97X-D3(BJ) structures, with a shared spin–orbit shift and, unless the value is vertical, zero-point energy. A member may never have been made. Each ion has the lowest form that any start reached. Other isomers weren't searched for, and may lie lower. Thresholds of attachment aren't checked against measurements."], "members": [{"member": "e⁻ + SiH(OH)3 → SiH(OH)2 + OH⁻ (X = H)", "ωB97M-V": 4.11, "PBE0-D3(BJ)": 3.96, "r²SCAN-D4": 3.92, "B2GP-PLYP-D3(BJ)": 4.0, "CCSD(T)": 4.06}, {"member": "e⁻ + SiMe(OH)3 → SiMe(OH)2 + OH⁻ (X = Me)", "ωB97M-V": 4.15, "PBE0-D3(BJ)": 3.99, "r²SCAN-D4": 3.95, "B2GP-PLYP-D3(BJ)": 4.02, "CCSD(T)": 4.08}, {"member": "e⁻ + SiF(OH)3 → SiF(OH)2 + OH⁻ (X = F)", "ωB97M-V": 4.21, "PBE0-D3(BJ)": 4.06, "r²SCAN-D4": 4.01, "B2GP-PLYP-D3(BJ)": 4.09, "CCSD(T)": 4.16}, {"member": "e⁻ + SiCl(OH)3 → SiCl(OH)2 + OH⁻ (X = Cl)", "ωB97M-V": 4.09, "PBE0-D3(BJ)": 3.94, "r²SCAN-D4": 3.89, "B2GP-PLYP-D3(BJ)": 3.97, "CCSD(T)": 4.04}, {"member": "e⁻ + Si(OH)4 → Si(OH)3 + OH⁻ (X = OH, hydroxo)", "ωB97M-V": 4.2, "PBE0-D3(BJ)": 4.04, "r²SCAN-D4": 3.99, "B2GP-PLYP-D3(BJ)": 4.08, "CCSD(T)": 4.14}, {"member": "e⁻ + Si(OH)3(OMe) → Si(OH)2(OMe) + OH⁻ (X = OMe, methoxo)", "ωB97M-V": 4.21, "PBE0-D3(BJ)": 4.05, "r²SCAN-D4": 3.99, "B2GP-PLYP-D3(BJ)": 4.08, "CCSD(T)": 4.15}, {"member": "e⁻ + Si(OH)3(OEt) → Si(OH)2(OEt) + OH⁻ (X = OEt, ethoxo)", "ωB97M-V": 4.22, "PBE0-D3(BJ)": 4.05, "r²SCAN-D4": 4.0, "B2GP-PLYP-D3(BJ)": 4.08, "CCSD(T)": 4.15}], "agreement": {"margin": 0.05, "all methods": {"on_each_member's_sign": {"agree": 7, "disagree": 0}, "on_each_pair's_order": {"agree": 9, "disagree": 0, "too_close_to_tell": 12}}, "PBE0-D3(BJ) against ωB97M-V": {"on_each_member's_sign": {"agree": 7, "disagree": 0}, "on_each_pair's_order": {"agree": 11, "disagree": 0, "too_close_to_tell": 10}, "mean_difference": -0.157, "mean_absolute_difference_as_percent_of_the_mean_size": 3.8, "mean_absolute_difference_in_changes_between_members_as_percent_of_their_mean_size": 13.8}, "r²SCAN-D4 against ωB97M-V": {"on_each_member's_sign": {"agree": 7, "disagree": 0}, "on_each_pair's_order": {"agree": 10, "disagree": 0, "too_close_to_tell": 11}, "mean_difference": -0.206, "mean_absolute_difference_as_percent_of_the_mean_size": 4.9, "mean_absolute_difference_in_changes_between_members_as_percent_of_their_mean_size": 21.5}, "B2GP-PLYP-D3(BJ) against ωB97M-V": {"on_each_member's_sign": {"agree": 7, "disagree": 0}, "on_each_pair's_order": {"agree": 11, "disagree": 0, "too_close_to_tell": 10}, "mean_difference": -0.124, "mean_absolute_difference_as_percent_of_the_mean_size": 3.0, "mean_absolute_difference_in_changes_between_members_as_percent_of_their_mean_size": 18.5}, "CCSD(T) against ωB97M-V": {"on_each_member's_sign": {"agree": 7, "disagree": 0}, "on_each_pair's_order": {"agree": 11, "disagree": 0, "too_close_to_tell": 10}, "mean_difference": -0.0586, "mean_absolute_difference_as_percent_of_the_mean_size": 1.4, "mean_absolute_difference_in_changes_between_members_as_percent_of_their_mean_size": 16.9}}}, {"quantity": "the threshold at 0 K of dissociative ionisation, in eV", "methods_and_checks": ["A threshold is the least energy that an electron has to bring for the parts at rest, with no barrier or resonance calculated, and a negative one means that the step gives out energy. Single points in PySCF, in a triple-zeta basis with diffuse functions (quadruple zeta for CCSD(T)), on ωB97X-D3(BJ) structures, with a shared spin–orbit shift and, unless the value is vertical, zero-point energy. A member may never have been made. Each ion has the lowest form that any start reached. Other isomers weren't searched for, and may lie lower. The check that follows covers only the members that are marked as within it. On 16 measured thresholds of dissociative ionisation (of halomethanes, three hydrides and three carbonyls), ωB97M-V is off by a mean of 0.25 eV (2.1%), which passes the limit of 3% that was set beforehand, as do its trends."], "members": [{"member": "e⁻ + SiH(OH)3 → SiH(OH)2⁺ + OH + 2 e⁻ (X = H)", "ωB97M-V": 12.53, "PBE0-D3(BJ)": 12.49, "r²SCAN-D4": 12.52, "B2GP-PLYP-D3(BJ)": 12.53, "CCSD(T)": 12.66}, {"member": "e⁻ + SiMe(OH)3 → SiMe(OH)2⁺ + OH + 2 e⁻ (X = Me)", "ωB97M-V": 12.04, "PBE0-D3(BJ)": 11.96, "r²SCAN-D4": 12.0, "B2GP-PLYP-D3(BJ)": 12.04, "CCSD(T)": 12.19}, {"member": "e⁻ + SiF(OH)3 → SiF(OH)2⁺ + OH + 2 e⁻ (X = F)", "ωB97M-V": 13.23, "PBE0-D3(BJ)": 13.18, "r²SCAN-D4": 13.19, "B2GP-PLYP-D3(BJ)": 13.24, "CCSD(T)": 13.36}, {"member": "e⁻ + SiCl(OH)3 → SiCl(OH)2⁺ + OH + 2 e⁻ (X = Cl)", "ωB97M-V": 12.82, "PBE0-D3(BJ)": 12.76, "r²SCAN-D4": 12.78, "B2GP-PLYP-D3(BJ)": 12.81, "CCSD(T)": 12.94}, {"member": "e⁻ + Si(OH)4 → Si(OH)3⁺ + OH + 2 e⁻ (X = OH, hydroxo)", "ωB97M-V": 12.5, "PBE0-D3(BJ)": 12.43, "r²SCAN-D4": 12.46, "B2GP-PLYP-D3(BJ)": 12.5, "CCSD(T)": 12.63}, {"member": "e⁻ + Si(OH)3(OMe) → Si(OH)2(OMe)⁺ + OH + 2 e⁻ (X = OMe, methoxo)", "ωB97M-V": 12.27, "PBE0-D3(BJ)": 12.2, "r²SCAN-D4": 12.22, "B2GP-PLYP-D3(BJ)": 12.24, "CCSD(T)": 12.38}, {"member": "e⁻ + Si(OH)3(OEt) → Si(OH)2(OEt)⁺ + OH + 2 e⁻ (X = OEt, ethoxo)", "ωB97M-V": 12.16, "PBE0-D3(BJ)": 12.08, "r²SCAN-D4": 12.1, "B2GP-PLYP-D3(BJ)": 12.13, "CCSD(T)": 12.28}], "agreement": {"margin": 0.05, "all methods": {"on_each_member's_sign": {"agree": 7, "disagree": 0}, "on_each_pair's_order": {"agree": 20, "disagree": 0, "too_close_to_tell": 1}}, "PBE0-D3(BJ) against ωB97M-V": {"on_each_member's_sign": {"agree": 7, "disagree": 0}, "on_each_pair's_order": {"agree": 20, "disagree": 0, "too_close_to_tell": 1}, "mean_difference": -0.0643, "mean_absolute_difference_as_percent_of_the_mean_size": 0.5, "mean_absolute_difference_in_changes_between_members_as_percent_of_their_mean_size": 3.7}, "r²SCAN-D4 against ωB97M-V": {"on_each_member's_sign": {"agree": 7, "disagree": 0}, "on_each_pair's_order": {"agree": 20, "disagree": 0, "too_close_to_tell": 1}, "mean_difference": -0.04, "mean_absolute_difference_as_percent_of_the_mean_size": 0.3, "mean_absolute_difference_in_changes_between_members_as_percent_of_their_mean_size": 3.3}, "B2GP-PLYP-D3(BJ) against ωB97M-V": {"on_each_member's_sign": {"agree": 7, "disagree": 0}, "on_each_pair's_order": {"agree": 20, "disagree": 0, "too_close_to_tell": 1}, "mean_difference": -0.00857, "mean_absolute_difference_as_percent_of_the_mean_size": 0.1, "mean_absolute_difference_in_changes_between_members_as_percent_of_their_mean_size": 3.7}, "CCSD(T) against ωB97M-V": {"on_each_member's_sign": {"agree": 7, "disagree": 0}, "on_each_pair's_order": {"agree": 20, "disagree": 0, "too_close_to_tell": 1}, "mean_difference": 0.127, "mean_absolute_difference_as_percent_of_the_mean_size": 1.0, "mean_absolute_difference_in_changes_between_members_as_percent_of_their_mean_size": 2.9}}}, {"quantity": "the threshold at 0 K of dissociative attachment, with the electron on what remains, in eV", "methods_and_checks": ["A threshold is the least energy that an electron has to bring for the parts at rest, with no barrier or resonance calculated, and a negative one means that the step gives out energy. Single points in PySCF, in a triple-zeta basis with diffuse functions (quadruple zeta for CCSD(T)), on ωB97X-D3(BJ) structures, with a shared spin–orbit shift and, unless the value is vertical, zero-point energy. A member may never have been made. Each ion has the lowest form that any start reached. Other isomers weren't searched for, and may lie lower. Thresholds of attachment aren't checked against measurements."], "members": [{"member": "e⁻ + SiH(OH)3 → SiH(OH)2⁻ + OH (X = H)", "ωB97M-V": 4.61, "PBE0-D3(BJ)": 4.54, "r²SCAN-D4": 4.62, "B2GP-PLYP-D3(BJ)": 4.73, "CCSD(T)": 4.7}, {"member": "e⁻ + SiMe(OH)3 → SiMe(OH)2⁻ + OH (X = Me)", "ωB97M-V": 4.71, "PBE0-D3(BJ)": 4.65, "r²SCAN-D4": 4.71, "B2GP-PLYP-D3(BJ)": 4.79, "CCSD(T)": 4.76}, {"member": "e⁻ + SiF(OH)3 → SiF(OH)2⁻ + OH (X = F)", "ωB97M-V": 4.14, "PBE0-D3(BJ)": 4.12, "r²SCAN-D4": 4.22, "B2GP-PLYP-D3(BJ)": 4.27, "CCSD(T)": 4.29}, {"member": "e⁻ + SiCl(OH)3 → SiCl(OH)2⁻ + OH (X = Cl)", "ωB97M-V": 3.64, "PBE0-D3(BJ)": 3.62, "r²SCAN-D4": 3.72, "B2GP-PLYP-D3(BJ)": 3.75, "CCSD(T)": 3.77}, {"member": "e⁻ + Si(OH)4 → Si(OH)3⁻ + OH (X = OH, hydroxo)", "ωB97M-V": 4.46, "PBE0-D3(BJ)": 4.42, "r²SCAN-D4": 4.51, "B2GP-PLYP-D3(BJ)": 4.57, "CCSD(T)": 4.57}, {"member": "e⁻ + Si(OH)3(OMe) → Si(OH)2(OMe)⁻ + OH (X = OMe, methoxo)", "ωB97M-V": 4.44, "PBE0-D3(BJ)": 4.38, "r²SCAN-D4": 4.45, "B2GP-PLYP-D3(BJ)": 4.55, "CCSD(T)": 4.53}, {"member": "e⁻ + Si(OH)3(OEt) → Si(OH)2(OEt)⁻ + OH (X = OEt, ethoxo)", "ωB97M-V": 4.42, "PBE0-D3(BJ)": 4.37, "r²SCAN-D4": 4.45, "B2GP-PLYP-D3(BJ)": 4.54, "CCSD(T)": 4.53}], "agreement": {"margin": 0.05, "all methods": {"on_each_member's_sign": {"agree": 7, "disagree": 0}, "on_each_pair's_order": {"agree": 18, "disagree": 0, "too_close_to_tell": 3}}, "PBE0-D3(BJ) against ωB97M-V": {"on_each_member's_sign": {"agree": 7, "disagree": 0}, "on_each_pair's_order": {"agree": 18, "disagree": 0, "too_close_to_tell": 3}, "mean_difference": -0.0457, "mean_absolute_difference_as_percent_of_the_mean_size": 1.1, "mean_absolute_difference_in_changes_between_members_as_percent_of_their_mean_size": 6.0}, "r²SCAN-D4 against ωB97M-V": {"on_each_member's_sign": {"agree": 7, "disagree": 0}, "on_each_pair's_order": {"agree": 18, "disagree": 0, "too_close_to_tell": 3}, "mean_difference": 0.0371, "mean_absolute_difference_as_percent_of_the_mean_size": 0.9, "mean_absolute_difference_in_changes_between_members_as_percent_of_their_mean_size": 10.0}, "B2GP-PLYP-D3(BJ) against ωB97M-V": {"on_each_member's_sign": {"agree": 7, "disagree": 0}, "on_each_pair's_order": {"agree": 18, "disagree": 0, "too_close_to_tell": 3}, "mean_difference": 0.111, "mean_absolute_difference_as_percent_of_the_mean_size": 2.6, "mean_absolute_difference_in_changes_between_members_as_percent_of_their_mean_size": 4.3}, "CCSD(T) against ωB97M-V": {"on_each_member's_sign": {"agree": 7, "disagree": 0}, "on_each_pair's_order": {"agree": 18, "disagree": 0, "too_close_to_tell": 3}, "mean_difference": 0.104, "mean_absolute_difference_as_percent_of_the_mean_size": 2.4, "mean_absolute_difference_in_changes_between_members_as_percent_of_their_mean_size": 9.5}}}]}